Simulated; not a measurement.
{"formula": "MoSe2", "space_group": "P6_3/mmc", "property": "the elastic constants, and the bulk, shear and Young's moduli", "method": {"name": "small strains, starting from the crystal as relaxed in PBE+U (U = 4.38 eV on Mo)", "program": "our DFT code", "run_in": "PBE+U", "as_run": ["Our DFT code strained the relaxed crystal, in PBE+U."], "by_quantity": ["bulk modulus: PBE+U, Hill's mean"], "in_general": "The cell is strained slightly along each independent direction, its atoms are relaxed, and the elastic constants are read from the stresses, in the ground state's own method and magnetic order. The moduli are Hill's means for a dense polycrystal at 0 K. They say how a perfect crystal gives at first, and nothing of when it yields or breaks. Our DFT code, VASP or ABINIT gives the forces and stresses, and our own scripts fit the constants to them. Outside our DFT code they also relax the atoms, and they correct VASP's stress for its cutoff."}, "notes": ["Our DFT code strained the relaxed crystal, in PBE+U."], "caution": "Some of these results are doubtful; see the notes after them.", "values": {"bulk_modulus_in_GPa": 21, "shear_modulus_in_GPa": 14, "Young's_modulus_in_GPa": 34}, "structure": {"cell": {"a": 3.322, "c": 15.052}, "sites": [["Mo", "2c", "1/3", "2/3", 0.25], ["Se", "4f", "1/3", "2/3", 0.6393]], "relaxed_in": "PBE+U (U = 4.38 eV on Mo)", "starting_structure": "a calculated one from the Materials Project"}, "notes_on_the_results": {"notes": ["Elastic constants in GPa (atoms relaxed under strains of about 1%, x along a and y in the plane of a and b): C₁₁ = 139, C₁₂ = 37.3, C₁₃ = 0.9, C₃₃ = 1.8, C₄₄ = 0.8.", "A polycrystal, by Hill's mean: bulk modulus 20.8 GPa, shear modulus 14.1 GPa, Young's modulus 34.4 GPa, Poisson's ratio 0.22. The crystal is so anisotropic that the mean is only a rough guide, since Reuss's and Voigt's bounds put the bulk modulus between 1.8 and 39.8 GPa and the shear modulus between 1.6 and 26.6 GPa."]}, "run_times": {"this_calculation": ["Our DFT code, PBE+U relaxation in a fixed cell for the elastic constants, 5 runs (6 atoms, 162 k-points): from 7 s (1 step) to 45 s (4 steps) on 4 vCPUs (Intel Xeon), summing to 2.3 min."]}}